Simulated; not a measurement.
{"formula": "Rb2CePmSe4", "space_group": "P2/m", "property": "electric field gradients and quadrupole couplings", "method": {"name": "r²SCAN+rVV10", "program": "our DFT code", "known_error": "In our tests on 74 crystals, none a known magnet or with a U, 83 quadrupole couplings lay typically 10% from the measured ones, but small ones can be far off, and in four salts with nearly degenerate d orbitals Fe's Mössbauer splittings were mostly 1.6 to 3 times too large."}, "notes": ["The gradients are for atoms at rest. Vzz is the tensor's principal value of largest size. A coupling is the size of eQVzz/h, for the isotope's tabulated quadrupole moment Q (Stone, IAEA, INDC(NDS)-0833, 2021). A site's number counts its element's sites in the structure's order.", "Spin–orbit coupling is left out, which can move the gradients at and beside Ce. In our tests it moved some heavy elements' by next to nothing, and Bi's in Bi₂Se₃ by over half.", "The gradients are those of the magnetic state, whose order, uneven filling of the orbitals or slight distortion can give a site a gradient or an asymmetry that the structure's symmetry forbids. Where it makes a site's atoms differ, the largest is given. An NQR line leaves out the hyperfine field of that order, which would split it.", "Any hyperfine field from the 4f moments of Pm is left out.", "The remaining notes are on the crystal's structure and ground state.", "Pm is calculated as trivalent, with its 4f electrons held in the core, so their moment and levels are left out. Its PAW file is pslibrary's, regenerated with an added f projector that was set by agreement with VASP.", "r²SCAN leaves the 4f electron of trivalent Ce at the Fermi level, which can make an insulator a metal. A partly filled 4f shell has several states in r²SCAN, and a calculation can end in one that is up to 0.1 eV per atom above the lowest.", "r²SCAN+rVV10 can choose the wrong magnetic order, or give one to a crystal that really has none."], "caution": "The crystal's structure or ground state is in some doubt; see the notes after the results.", "structure": {"cell": {"a": 7.533, "b": 4.348, "c": 8.282, "beta": 107.63}, "sites": [["Rb", "1a", 0, 0, 0], ["Rb", "1e", 0.5, 0.5, 0], ["Ce", "1f", 0, 0.5, 0.5], ["Pm", "1g", 0.5, 0, 0.5], ["Se", "2m", 0.2374, 0, 0.703], ["Se", "2n", 0.2688, 0.5, 0.2977]], "relaxed_in": "r²SCAN+rVV10", "starting_structure": "a calculated one from the Alexandria database"}, "values": {"sites": {"Rb1": {"Vzz_1e21_V_per_m2": -4.21, "asymmetry": 0.01, "Vzz_axis": "at 47° to its shortest bond (to Se)", "isotope": "87Rb", "quadrupole_coupling_size_MHz": 13.6, "highest_NQR_line_MHz": 6.79}, "Rb2": {"Vzz_1e21_V_per_m2": -4.47, "asymmetry": 0.01, "Vzz_axis": "at 46° to its shortest bond (to Se)", "isotope": "87Rb", "quadrupole_coupling_size_MHz": 14.4, "highest_NQR_line_MHz": 7.22}, "Ce": {"Vzz_1e21_V_per_m2": null}, "Pm": {"Vzz_1e21_V_per_m2": null}, "Se1": {"Vzz_1e21_V_per_m2": 1.27, "asymmetry": 0.73}, "Se2": {"Vzz_1e21_V_per_m2": -1.29, "asymmetry": 0.36}}}, "ground_state": {"method": "r²SCAN+rVV10", "program": "our DFT code", "energy_above_hull_meV_per_atom": 0, "magnetic_order_without_the_4f_moments_of_Pm": "antiferromagnetic", "kind_of_order_is_decided_in_this_method": false}, "notes_on_the_results": {"notes": ["In 10²¹ V/m², Vzz comes out as +3.26 (asymmetry 0.02) at Ce. That isn't given as a value, since the f shell may be partly filled, and this calculation can't be relied on for which of its orbitals are filled.", "In 10²¹ V/m², Vzz comes out as +3.28 (asymmetry 0.06) at Pm. That isn't given as a value, since the 4f electrons are frozen as a round shell, which leaves out their own gradient.", "The remaining notes are on the crystal's structure and ground state.", "The magnetic order is undecided, since the lowest states are too close to rank with confidence.", "The gap depends on the order: in r²SCAN+rVV10 and on the same k-points, another state, with a net moment of 1.0 μB per formula unit, has a gap that is 0.05 eV narrower.", "Beside the open 4f shell of trivalent Ce, the gap in r²SCAN+rVV10 usually opens at the 4f levels, and one of this size was typically a third of HSE06's in our tests."]}, "run_times": {"this_property": ["Our DFT code, r²SCAN+rVV10 single point with electric field gradients (16 atoms, 72 k-points, spin-polarised): 22 s on 16 vCPUs (AMD EPYC)."]}}